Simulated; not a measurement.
{"formula": "CdTe", "space_group": "F-43m", "property": "a dopant's or impurity's charge states, levels and formation energy", "of": {"defect": "Ni on Cd's site"}, "series": ["Guests on Cd's site in CdTe (F-43m)", "Ni on Cd's site in different crystals"], "results": {"r²SCAN+rVV10": {"method": {"name": "r²SCAN+rVV10 supercell at one k-point, searched from several starting structures in PBEsol, corrected for its size, and set against HSE06's band edges, with the energies of the states that are stable or nearly so from a larger supercell of 128 atoms at four k-points", "program": "VASP 6.6.1 for the supercells and the alignment of the band edges, and our DFT code for the host's permittivities, gap in HSE06 and competing phases, with our own scripts for the search, the relaxations and the size correction", "known_error": "As it's run here, against 45 measured levels of 3d metals on a site (19 in Si or Ge), this method was 0.21 eV off on average, or 17% of the gap (101% at worst), and mostly too high, where guessing mid-gap is 24% off. Any that it didn't find in the gap (8) count as at its edge. That missed our pass mark, since it often mistook the change from one guest to another. As it's run here, 30 levels of 3d metals were 0.19 eV from measured ones on average, or 22% of their mean depth, and mostly too high. Any that it didn't find in the gap (1) count as at its edge. The tests of the method as it's run here weren't blind: the calculation, and our rules for which values count, were refined after results on those cases had been seen, though nothing was fitted to them. With earlier builds and no larger supercell, a blind test passed our mark on 28 levels of Ti to Cu, nearly all in tetrahedral semiconductors, whose depths were 0.18 eV from measured ones on average (21% of the mean depth), though both in gaps of over 3.5 eV were 0.8 eV too high. Formation energies were checked only for 8 interstitial 3d metals in Si, and were 0.43 eV (16%) from measured ones on average, and mostly too low.", "formation_energies": "They are VASP's, all raised by 0.01 eV, which is our DFT code's difference from it on single points at a charge of 0, each with its own elements. That is because VASP's PAW files here are lighter."}, "values": {"host_band_gap_in_HSE06_eV": 1.57, "stable_charges": [0, -1], "further_charges_may_be_stable": true, "transition_levels": [{"charges": "0/-1", "above_valence_band_eV": 1.16, "below_conduction_band_eV": 0.42}], "formation_energy_with_fermi_level_at_valence_band_top_eV": {"+1": 0.98, "0": 0.86, "-1": 2.02, "-2": 4.16}, "formation_energy_with_fermi_level_in_mid_gap_eV": 0.86, "growth_for_these_energies": {"favours_the_defect": "most", "chemical_potentials_from_elements_at_0_K_eV": {"Ni": -0.01, "Cd": -0.63}, "in_equilibrium_with": ["solid NiTe (structure by analogy)"]}, "unpaired_electrons": {"0": 2, "-1": 1}, "capture_of_a_carrier": {"check_of_the_relaxation_energy": {"method": "r²SCAN+rVV10 in VASP, on its own structures, corrected for each cell's size", "in_the_first_supercell_at_one_k_point_eV": 0.15, "in_128_atoms_with_four_k_points_eV": 0.15}, "charge_before": -1, "captures": "hole", "zero_phonon_line_eV": 1.16, "relaxation_energy_eV": 0.15, "mean_phonon_energy_meV": 12, "huang_rhys_factor": 12.6, "classical_barrier_to_nonradiative_capture_eV": 1.65, "emission_peak_if_radiative_eV": 1.0, "emission_width_at_300_K_eV": 0.21}}, "bader_charges": {"method": "Bader's partition of r²SCAN+rVV10's density in our DFT code, on VASP's structures and spins, in units of e. They are usually much smaller than formal charges.", "by_the_cell's_charge": {"0": {"guest": 0.46, "atom_that_it_replaces": 0.61, "nearest_neighbours": [{"element": "Te", "count": 4, "mean_charge": -0.57, "in_the_perfect_crystal": -0.61}]}, "−1": {"guest": 0.26, "atom_that_it_replaces": 0.61, "nearest_neighbours": [{"element": "Te", "count": 4, "mean_charge": -0.57, "in_the_perfect_crystal": -0.61}]}}}, "second_code": {"method": "Our DFT code repeated the stable states in r²SCAN+rVV10 as single points on VASP's structures and spins, with its own PAW files and its own energies of the elements. It then searched each for a lower electronic state, with the spin free and the atoms held. The structures, the band edges, any change in a larger supercell and any hydrogen-like estimate are taken from the first calculation, so those aren't checked.", "levels_above_valence_band": {"(0/−1)": {"VASP_eV": 1.16, "dft_eV": 1.18, "difference_as_percent_of_the_gap": 1.4}}, "formation_energy_from_the_elements_in_mid_gap": {"VASP_eV": 1.47, "dft_eV": 1.49, "difference_as_percent": 0.9}, "search_by_charge": {"0": "It found no state more than 0.05 eV lower.", "−1": "It found no state more than 0.05 eV lower."}}}, "HSE06": {"method": {"name": "HSE06 supercell at one k-point, with the atoms relaxed from where r²SCAN+rVV10 left them after a search in PBEsol, and corrected for its size, with r²SCAN+rVV10's changes of energy in a larger supercell of 128 atoms at four k-points", "program": "Our DFT code, after the semilocal runs in VASP 6.6.1, with our own scripts for the search, the relaxations and the size correction", "known_error": "As it's run here, against 45 measured levels of 3d metals on a site (19 in Si or Ge), this method was 0.18 eV off on average, or 16% of the gap (101% at worst), where guessing mid-gap is 24% off. Any that it didn't find in the gap (7) count as at its edge. That missed our pass mark, since it often mistook the change from one guest to another. As it's run here, 30 levels of 3d metals were 0.18 eV from measured ones on average, or 21% of their mean depth. Any that it didn't find in the gap (5) count as at its edge. The tests of the method as it's run here weren't blind: the calculation, and our rules for which values count, were refined after results on those cases had been seen, though nothing was fitted to them."}, "values": {"host_band_gap_eV": 1.58, "stable_charges": [0, -1], "transition_levels": [{"charges": "0/-1", "above_valence_band_eV": 1.04, "below_conduction_band_eV": 0.53}], "capture_of_a_carrier": {"check_of_the_relaxation_energy": {"method": "r²SCAN+rVV10 in VASP, on its own structures, corrected for each cell's size", "in_the_first_supercell_at_one_k_point_eV": 0.15, "in_128_atoms_with_four_k_points_eV": 0.15}, "charge_before": -1, "captures": "hole", "zero_phonon_line_eV": 1.04, "relaxation_energy_eV": 0.17, "mean_phonon_energy_meV": 14, "huang_rhys_factor": 12.5, "classical_barrier_to_nonradiative_capture_eV": 1.12, "emission_peak_if_radiative_eV": 0.87, "emission_width_at_300_K_eV": 0.22}}}, "DD-RSH-CAM": {"method": {"name": "DD-RSH-CAM supercell at one k-point, with the atoms relaxed from where r²SCAN+rVV10 left them after a search in PBEsol, and corrected for its size, with r²SCAN+rVV10's changes of energy in a larger supercell of 128 atoms at four k-points", "program": "Our DFT code, after the semilocal runs in VASP 6.6.1, with our own scripts for the search, the relaxations and the size correction", "known_error": "As it's run here, against 42 measured levels of 3d metals on a site (19 in Si or Ge), this method was 0.23 eV off on average, or 19% of the gap (89% at worst), where guessing mid-gap is 24% off. Any that it didn't find in the gap (7) count as at its edge. That missed our pass mark, since it often mistook the change from one guest to another. It gave no value for 3 more. As it's run here, 27 levels of 3d metals were 0.44 eV from measured ones on average, or 51% of their mean depth. We count that as a miss. Any that it didn't find in the gap (7) count as at its edge. It gave no value for 3 more, which may be the harder ones. The tests of the method as it's run here weren't blind: the calculation, and our rules for which values count, were refined after results on those cases had been seen, though nothing was fitted to them."}, "values": {"host_band_gap_eV": 1.96, "stable_charges": [0], "transition_levels": []}}}, "agreement": "The functionals r²SCAN+rVV10, HSE06 and DD-RSH-CAM disagree on whether this defect can turn negative (an acceptor level): in r²SCAN+rVV10 and HSE06 it is stable at a charge of 0 and −1; in DD-RSH-CAM at 0. A level counts here however deep it is, and needn't dope the crystal. Further charges may be stable in r²SCAN+rVV10. The one level that can be compared is (0/−1): r²SCAN+rVV10 and HSE06 put it 74% and 66% of the way up their gaps, and differ by 8% of the gap. These results aren't independent: the hybrids start from r²SCAN+rVV10's structures and spins, or from each other's, and try no other charge, and r²SCAN+rVV10 takes HSE06's band edges.", "formation_energy_from_the_elements_in_mid_gap": {"about": "The guest comes from its element at 0 K, and any atom that it replaces returns to its own, so no compound limits their chemical potentials. The Fermi level is in the middle of HSE06's gap, and each method has its own lowest charge there. The elements have r²SCAN's structures and magnetic orders in each method, but for weak moments and moves worth under 0.05 eV, and any change that r²SCAN found in a larger supercell is added in each. Unless it's noted otherwise, the r²SCAN and rev-vdW-DF2 values are VASP's, shifted by our DFT code's difference from it on single points in r²SCAN. The HSE06 value comes from the same code and supercells as its levels, with no dispersion forces. The rev-vdW-DF2 value comes from single points in VASP on r²SCAN's structures and spins, at each charge within 0.5 eV of the lowest in r²SCAN. HSE06's and rev-vdW-DF2's formation energies haven't been checked against measurements. HSE06's value rests on elemental Ni, and a hybrid is poorly suited to a magnetic metal.", "r²SCAN+rVV10": {"program": "VASP, shifted towards our DFT code", "charge": 0, "energy_eV": 1.49}, "HSE06": {"program": "our DFT code", "charge": 0, "energy_eV": 0.8, "by_charge_with_fermi_level_at_valence_band_top_eV": {"0": 0.8, "−1": 1.85}}, "rev-vdW-DF2": {"program": "VASP, shifted towards our DFT code", "charge": 0, "energy_eV": 1.51}, "agreement": {"on_the_sign": "they agree", "spread_eV": 0.71, "spread_as_percent_of_the_mean_size": 56}}, "explaining_quantities": {"about": "These are for the first supercell, and the charges that came out stable, except those whose energy is only an estimate. Each functional relaxes from the last one's structure, and stops once it's predicted to gain under 8 meV more (16 in r²SCAN, after its first step), so distances may be a few hundredths of an Å off its own minimum, or still the last one's. One k-point can split bonds that should be equal, by as much as 6% for a soft centre in a narrow gap, and so a splitting of that size doesn't show a real distortion. A guest's move off its site may be false too. Orbitals are Kohn–Sham ones at the supercell's one k-point, which misses the band edges, and count from that functional's own valence-band top with no correction for the cell's charge, so they aren't transition levels. The nearest atoms needn't all be bonded.", "host_band_edges_on_r²SCAN+rVV10's_structure_with_the_mean_potentials_aligned": {"r²SCAN+rVV10": {"valence_band_top_eV": 0.0, "conduction_band_bottom_eV": 1.17}, "HSE06": {"valence_band_top_eV": -0.25, "conduction_band_bottom_eV": 1.32}}, "host_static_permittivity_in_r²SCAN_principal_values": [10.4, 10.4, 10.4], "r²SCAN+rVV10": {"moments_and_shares": "within VASP's atomic spheres", "nearest_atoms_of_the_replaced_atom_Å": {"Te": [2.81, 2.82, 2.83, 2.83]}, "by_charge": {"0": {"nearest_atoms_Å": {"Te": [2.58, 2.58, 2.61, 2.61]}, "guest_off_its_site_Å": 0.08, "largest_move_of_a_host_atom_Å": 0.26, "the_cell's_moment_μB": 2, "moment_on_the_guest_μB": 1.31, "highest_filled_orbital": {"eV": -0.04, "percent_on_the_guest": 3}, "lowest_empty_orbital": {"eV": 0.67, "percent_on_the_guest": 78}}, "-1": {"nearest_atoms_Å": {"Te": [2.55, 2.55, 2.57, 2.58]}, "guest_off_its_site_Å": 0.01, "largest_move_of_a_host_atom_Å": 0.27, "the_cell's_moment_μB": 1, "moment_on_the_guest_μB": 0.86, "highest_filled_orbital": {"eV": 0.97, "percent_on_the_guest": 82}, "lowest_empty_orbital": {"eV": 1.63, "percent_on_the_guest": 85}}}}, "HSE06": {"moments_and_shares": "Hirshfeld's and Voronoi's, in our DFT code", "nearest_atoms_of_the_replaced_atom_Å": {"Te": [2.81, 2.82, 2.83, 2.83]}, "by_charge": {"0": {"nearest_atoms_Å": {"Te": [2.63, 2.63, 2.66, 2.65]}, "guest_off_its_site_Å": 0.09, "largest_move_of_a_host_atom_Å": 0.23, "the_cell's_moment_μB": 2, "moment_on_the_guest_μB": 1.58, "highest_filled_orbital": {"eV": -0.09, "percent_on_the_guest": 1}, "lowest_empty_orbital": {"eV": 1.59, "percent_on_the_guest": 71}}, "-1": {"nearest_atoms_Å": {"Te": [2.6, 2.6, 2.63, 2.63]}, "guest_off_its_site_Å": 0.03, "largest_move_of_a_host_atom_Å": 0.22, "the_cell's_moment_μB": 1, "moment_on_the_guest_μB": 0.95, "highest_filled_orbital": {"eV": 0.4, "percent_on_the_guest": 51}, "lowest_empty_orbital": {"eV": 2.6, "percent_on_the_guest": 1}}}}, "DD-RSH-CAM": {"moments_and_shares": "Hirshfeld's and Voronoi's, in our DFT code", "nearest_atoms_of_the_replaced_atom_Å": {"Te": [2.81, 2.82, 2.83, 2.83]}, "by_charge": {"0": {"nearest_atoms_Å": {"Te": [2.7, 2.7, 2.72, 2.72]}, "guest_off_its_site_Å": 0.07, "largest_move_of_a_host_atom_Å": 0.15, "the_cell's_moment_μB": 2, "moment_on_the_guest_μB": 1.9, "highest_filled_orbital": {"eV": -0.11, "percent_on_the_guest": 1}, "lowest_empty_orbital": {"eV": 2.94, "percent_on_the_guest": 2}}}}}, "structure": {"host": {"relaxed_in": "r²SCAN+rVV10", "relaxed_by": "our DFT code", "cell": {"a": 6.517}, "sites": [["Cd", "4a", 0, 0, 0], ["Te", "4c", 0.25, 0.25, 0.25]], "starting_structure": "a measured one from the Crystallography Open Database"}, "defect_in_r²SCAN+rVV10": {"supercell_vectors_Å": [[9.775, 0.0, -9.775], [0.0, 9.775, -9.775], [9.775, 9.775, 0.0]], "the_16_nearest_atoms_from_the_guest_by_charge_Å": {"0": [["Te", 1.53, 1.39, 1.54], ["Te", -1.55, 1.37, -1.55], ["Te", -1.49, -1.57, 1.46], ["Te", 1.46, -1.57, -1.49], ["Cd", 3.22, 3.14, 0.02], ["Cd", -0.04, 3.13, -3.23], ["Cd", 0.02, 3.14, 3.22], ["Cd", -3.23, 3.13, -0.04], ["Cd", 3.2, -0.08, -3.22], ["Cd", -3.22, -0.08, 3.2], ["Cd", 3.2, -3.27, -0.02], ["Cd", -0.02, -3.27, 3.2], ["Cd", 3.25, -0.05, 3.25], ["Cd", -3.22, -3.28, 0.0], ["Cd", 0.01, -3.29, -3.22], ["Cd", -3.26, -0.07, -3.26]], "-1": [["Te", 1.48, 1.45, 1.49], ["Te", -1.48, 1.46, -1.48], ["Te", 1.47, -1.53, -1.46], ["Te", -1.46, -1.53, 1.47], ["Cd", 3.18, -0.04, -3.17], ["Cd", -3.17, -0.05, 3.18], ["Cd", 3.19, 3.19, 0.08], ["Cd", -3.19, 3.2, -0.06], ["Cd", -3.19, 0.05, -3.2], ["Cd", -0.06, 3.2, -3.19], ["Cd", 0.07, 3.2, 3.2], ["Cd", -3.19, -3.22, 0.05], ["Cd", 0.06, -3.22, -3.2], ["Cd", 3.21, -3.21, -0.03], ["Cd", 3.21, 0.06, 3.21], ["Cd", -0.04, -3.21, 3.21]]}}}, "notes": {"on all the methods": ["Charges from +2 to −2 were calculated, in a supercell of 54 atoms whose images lie 13.8 Å apart. There, at one mean-value k-point, away from Γ, VASP relaxed 39 defect structures with PBEsol, and then, with r²SCAN+rVV10, the best at each charge that the defect held. A relaxation stops, often at its first step in the second functional, once it is predicted to gain under 4 meV more in the first or 8 meV in the second (16 after its first step), and that gain is counted. One that runs out of steps may have up to 50 meV left. The size correction (after Kumagai and Oba) uses a static permittivity of 10.4. Of the structures in PBEsol, 16 began from random distortions, at charges of +2, +1, 0 and −1. Where PBEsol left other forms near the best there, the lowest few were relaxed in r²SCAN+rVV10 too. That stage found no clearly lower state that is counted.", "An electron that might trap itself beside it wasn't sought.", "Only the nearest neighbours are listed, so longer bonds may be left out.", "Every value leaves out spin–orbit coupling, which in r²SCAN+rVV10 narrows the host's gap by 0.26 eV (22%).", "The host was relaxed with its symmetry kept. On a coarser k-mesh that both codes took, VASP's gap with the supercell's PAW files differs from our DFT code's in HSE06 by −0.092 eV (−5.8%), and in DD-RSH-CAM by −0.060 eV (−3.1%). The conduction-band bottom is set by our DFT code's gap, so depths below it from VASP's cells would change by as much against VASP's own.", "DD-RSH-CAM's share of exact exchange comes from the electronic permittivity in r²SCAN, and wasn't made self-consistent. Fitted to the screening in the random-phase approximation on r²SCAN's bands, its inverse range is 1.14 Å⁻¹.", "The search can still miss a lower structure. In 91 settled defects of a random sample, twelve further random starting structures at each charge that they held lowered the least energy at some Fermi level by over 0.1 eV in 11, in r²SCAN's first supercell. The median of those falls was 0.4 eV (17% of the gap), and the largest 1.9 eV. Counting unstable charges too, 27 of 424 states fell by over 0.1 eV. This record's values include no such further random structures.", "To scale any error here, 0.1 eV is 6.3% of this crystal's gap in HSE06. The tests and other runs of ours that the methods' notes cite mostly used earlier builds of the programs."], "on r²SCAN+rVV10": ["Aligned by the mean electrostatic potential, HSE06's valence-band top lies 0.25 eV below r²SCAN+rVV10's, and its conduction-band bottom 0.15 eV above r²SCAN+rVV10's, whose gap is 1.17 eV with the supercell's settings. Unless it is said below, a deep level stays put while those edges move, so its depth changes by that edge's shift.", "With r²SCAN+rVV10, VASP also relaxed the states that are stable or nearly so in a larger supercell, of 128 atoms whose images lie 18.4 Å apart, and corrected them likewise. That changed their energies by −0.03 eV at +1, +0.04 eV at 0 and +0.01 eV at −1. In that cell they and the perfect crystal were last relaxed with four k-points in place of one, which by itself changed their energies by up to 0.04 eV, except that a state with a trapped or a widely spread carrier kept one, and takes that change from a state without it. The results include those changes, while the structures and the relaxation that follows a capture are the first cell's. Any other charge takes the change of the nearest one that was repeated. Counting from the valence-band top, the first cell alone gave (0/−1) at 1.19 eV.", "No positive state was found to be stable in the gap (though the crossing (+1/0) lies only 0.12 eV inside the valence band).", "At a charge of 0, with two unpaired electrons and 77% of the atoms' spin on one Ni, it has 4 Te at 2.58 to 2.61 Å, where Cd had 4 Te at 2.82 Å. At a charge of −1, with one unpaired electron and 89% of the atoms' spin on one Ni, it has 4 Te at 2.55 to 2.58 Å, where Cd had 4 Te at 2.82 Å.", "At a charge of −1 the defect can capture a hole from the valence-band top, which frees 1.16 eV. The atoms then move, by 2.8 amu^½ Å in mass-weighted distance, and give 0.15 eV to phonons, so the emission peaks at 1.00 eV. Of that relaxation, 0.06 eV is the correction for the cell's size, mostly for the ions' polarisation beyond it. The motion and its forces are only those within the cell. By the forces that set off that motion, the phonons' mean energy is 12 meV, and so the Huang–Rhys factor is 13. That makes the band 0.10 eV wide at half its height in the cold, and 0.21 eV at 300 K. The two states' parabolas cross 1.6 eV up, which is the classical barrier to capture without light. Any error in HSE06's gap passes into these energies. Stiff modes rule the phonons' mean energy, so the Huang–Rhys factor is a lower bound. This isn't the light of a transition within Ni's own d or f shells, which wasn't calculated. In our tests of an earlier version of this method in GaN, emission peaks were 0.15 to 0.9 eV too low, or 4 to 26% of its gap.", "Where Ni has a partly filled d or f shell, its levels are less sure, since r²SCAN misplaces such a shell. At a charge of +2 a state with two unpaired electrons lay lowest in PBEsol, but had some of its charge in a band. So the one that was kept, with no unpaired electrons, may be an excited state, and that charge more stable than it seems.", "These numbers aren't settled, and are only for information. With the Fermi level at the valence-band top, the formation energy came out at 1.23 eV at a charge of +2.", "At a charge of +1, where it isn't stable, the last carriers may be the band's own, which only so small a cell holds near the defect.", "The chemical potentials rest on energies at 0 K in r²SCAN+rVV10, by our DFT code, of the elements, the host and any competing phases, each relaxed within its symmetry and searched for lower magnetic states in small cells. Those phases were picked from lists of known and predicted crystals by earlier calculations and learned potentials' estimates, so one may have been missed. Unmeasured cells that seem to be only the host with a little of the guest weren't counted.", "The formation energy depends only on the difference between the two chemical potentials, and other pairs may give the same."], "on HSE06": ["Our DFT code then relaxed the perfect cell and six of the defect's structures in HSE06, on the same lattice but without dispersion forces. The perfect cell's atoms hardly moved. The valence-band top is the perfect cell's highest level, moved by HSE06's step from its k-point to the true top, and the gap of 1.6 eV is HSE06's by our DFT code.", "At each structure's end our DFT code searched for a lower electronic state, with the net spin free. The atoms were held in that search, so it can miss a state that is lower only once they have moved. At a charge of +2 it found a state 0.67 eV lower, with a net moment of 2.0 μB, which isn't counted, since a carrier is in a band or a wide orbital there, which gains too much by exchange with itself in so small a cell.", "With r²SCAN+rVV10, VASP also relaxed the states that are stable or nearly so in a larger supercell, of 128 atoms whose images lie 18.4 Å apart, and corrected them likewise. That changed their energies by −0.03 eV at +1, +0.04 eV at 0 and +0.01 eV at −1. In that cell they and the perfect crystal were last relaxed with four k-points in place of one, which by itself changed their energies by up to 0.04 eV, except that a state with a trapped or a widely spread carrier kept one, and takes that change from a state without it. HSE06 wasn't run in that cell, and its energies at those charges are given the same changes. Any other charge takes the change of the nearest one that was repeated.", "As the Fermi level rises through the gap, the defect's charge goes from 0 to −1. (0/−1) lies 1.04 eV above the valence-band top and 0.53 eV below the conduction-band bottom. No positive state was found to be stable in the gap.", "Counting from the valence-band top, the study from r²SCAN+rVV10's energies, in the same gap, has (0/−1) at 1.16 eV.", "At a charge of 0, with two unpaired electrons and 79% of the atoms' spin on one Ni, it has 4 Te at 2.64 Å, where Cd had 4 Te at 2.82 Å. At a charge of −1, with one unpaired electron and 92% of the atoms' spin on one Ni, it has 4 Te at 2.60 to 2.63 Å, where Cd had 4 Te at 2.82 Å.", "In HSE06 some of the charge is in a band at a charge of +1, so that state is left out.", "The defect's own relaxation in HSE06 gained 0.03 eV at +2, 0.04 eV at 0, 0.05 eV at −1 and 0.00 eV at −2.", "At a charge of −1 the defect can capture a hole from the valence-band top, which frees 1.04 eV. The atoms then move, by 3.1 amu^½ Å in mass-weighted distance, and give 0.17 eV to phonons, so the emission peaks at 0.87 eV. Of that relaxation, 0.06 eV is the correction for the cell's size, mostly for the ions' polarisation beyond it. The motion and its forces are only those within the cell. By the forces that set off that motion, the phonons' mean energy is 14 meV, and so the Huang–Rhys factor is 12. That makes the band 0.11 eV wide at half its height in the cold, and 0.22 eV at 300 K. The two states' parabolas cross 1.1 eV up, which is the classical barrier to capture without light. Any error in HSE06's gap passes into these energies. Stiff modes rule the phonons' mean energy, so the Huang–Rhys factor is a lower bound. This isn't the light of a transition within Ni's own d or f shells, which wasn't calculated. This hybrid's light, as it's calculated here, wasn't checked against measurement.", "Where Ni has a partly filled d or f shell, its levels are less sure, since its starting structures and spins come from semilocal functionals, and a hybrid too can misplace such a shell."], "on DD-RSH-CAM": ["Our DFT code then relaxed the perfect cell and six of the defect's structures in DD-RSH-CAM, on the same lattice but without dispersion forces. The perfect cell's atoms hardly moved. The valence-band top is the perfect cell's highest level, moved by DD-RSH-CAM's step from its k-point to the true top, and the gap of 2.0 eV is DD-RSH-CAM's by our DFT code. DD-RSH-CAM's share of exact exchange falls from 100% at short range to 13% at long range, which is the inverse of the crystal's electronic permittivity, and is half way between at 0.4 Å.", "At each structure's end our DFT code searched for a lower electronic state, with the net spin free. The atoms were held in that search, so it can miss a state that is lower only once they have moved. At a charge of −2 that search didn't finish.", "With r²SCAN+rVV10, VASP also relaxed the states that are stable or nearly so in a larger supercell, of 128 atoms whose images lie 18.4 Å apart, and corrected them likewise. That changed their energies by −0.03 eV at +1, +0.04 eV at 0 and +0.01 eV at −1. In that cell they and the perfect crystal were last relaxed with four k-points in place of one, which by itself changed their energies by up to 0.04 eV, except that a state with a trapped or a widely spread carrier kept one, and takes that change from a state without it. DD-RSH-CAM wasn't run in that cell, and its energies at those charges are given the same changes. Any other charge takes the change of the nearest one that was repeated.", "The defect is neutral at every Fermi level, with no level found in the gap. No positive state was found to be stable in the gap. No negative state was found to be stable in the gap (though the crossing (0/−1) lies only 0.41 eV inside the conduction band).", "Counting from the valence-band top, the study from r²SCAN+rVV10's energies, in HSE06's gap of 1.6 eV, has (0/−1) at 1.16 eV. That puts (0/−1) 0.42 eV below HSE06's conduction-band bottom.", "At a charge of 0, with two unpaired electrons and 95% of the atoms' spin on one Ni, it has 4 Te at 2.71 Å, where Cd had 4 Te at 2.82 Å.", "In DD-RSH-CAM some of the charge is in a band at a charge of +2 and +1, so those are left out.", "The defect's own relaxation in DD-RSH-CAM gained 0.16 eV at 0, 0.11 eV at −1 and 0.01 eV at −2.", "Where Ni has a partly filled d or f shell, its levels are less sure, since its starting structures and spins come from semilocal functionals, and a hybrid too can misplace such a shell.", "These further numbers aren't settled. A state at a charge of +1 isn't counted, since some of the charge is in a band. If it is counted, then by DD-RSH-CAM's own states, at +2, +1, 0, −1 and −2, (+1/0) lies 0.06 eV above the valence-band top. The energy of so spread a hole depends on the cell. At its one k-point, the perfect crystal's highest filled level lies 0.10 eV below the valence-band top, and the hole gains up to 0.20 eV by exchange with itself."]}, "run_times": ["HSE06 single point, with a search for lower states, in our DFT code, 2 runs (54 atoms): 858 to 3,047 s each on 8 vCPUs (AMD EPYC, Intel Xeon).", "HSE06 relaxation, with a search for lower states, in our DFT code, 8 runs (54 atoms): 650 to 5,088 s each on 8 vCPUs (AMD EPYC, Intel Xeon).", "HSE06 band edges of the host in our DFT code (2 atoms): 6 s on 16 vCPUs (AMD EPYC).", "DD-RSH-CAM single point, with a search for lower states, in our DFT code (54 atoms): 1,058 s on 8 vCPUs (Intel Xeon).", "DD-RSH-CAM relaxation, with a search for lower states, in our DFT code, 7 runs (54 atoms): 433 to 24,119 s each on 8 vCPUs (Intel Xeon).", "DD-RSH-CAM band edges of the host in our DFT code (2 atoms): 8 s on 16 vCPUs (AMD EPYC).", "HSE06 single point of a reference in our DFT code, 2 runs (1 to 2 atoms): 22 to 94 s each on 8 vCPUs (AMD EPYC).", "r²SCAN+rVV10 single point, with a search for lower states, in our DFT code, 3 runs (54 atoms): 197 to 624 s each on 8 vCPUs (Intel Xeon).", "r²SCAN+rVV10 single point of a reference in our DFT code, 2 runs (1 to 2 atoms): 5 s each on 8 vCPUs (AMD EPYC)."]}